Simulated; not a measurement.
{"formula": "Ca2InBi2", "space_group": "P6_3/mmc", "property": "plasma frequency and Fermi velocity", "method": {"name": "r²SCAN+rVV10", "program": "The DFT code and BoltzTraP2 26.3.1", "known_error": "In our tests on 28 metals, its plasma frequencies missed the measured ones by 13% in the median and were mostly too high, most of all in the magnets Fe and FeSn, at 1.7 and 2.6 times the measured."}, "notes": ["BoltzTraP2 interpolated the bands from 148 irreducible k-points. The sums over the Fermi surface are at 300 K, without spin–orbit coupling. The plasma frequency is Drude's, unscreened. All electrons are taken to have one mean free path λ, which isn't calculated. Correlations that make electrons heavier are left out."], "values": {"plasma_frequency_eV": 3.71, "rms_fermi_velocity_1e5_m_per_s": 6.16, "resistivity_times_mean_free_path_1e-16_ohm_m2": 26.5, "lowest_plasma_frequency_eV": 3.2, "highest_plasma_frequency_eV": 3.94, "resistivity_times_mean_free_path_along_best_axis_1e-16_ohm_m2": 26.2, "resistivity_times_mean_free_path_along_worst_axis_1e-16_ohm_m2": 27.0}, "structure": {"cell": {"a": 5.146, "c": 13.628}, "sites": [["Ca", "4f", "1/3", "2/3", 0.6003], ["In", "2b", 0, 0, 0.25], ["Bi", "2a", 0, 0, 0], ["Bi", "2c", "1/3", "2/3", 0.25]], "relaxed_in": "r²SCAN+rVV10", "starting_structure": "a calculated one from the Alexandria database"}, "ground_state": {"method": "r²SCAN+rVV10", "program": "dft", "energy_above_hull_meV_per_atom": 108, "magnetic_order": "none"}, "notes_on_the_results": {"notes": ["The plasma frequency is 3.94 eV in the ab plane and 3.20 along c, with a root mean square of 3.71. On their own k-mesh, these sums have 0.43 states per eV and atom at the Fermi level.", "The resistivity times λ is 26.2 × 10⁻¹⁶ Ω m² in the ab plane and 27.0 along c, with a harmonic mean of 26.5."]}, "run_times": {"this_property": ["r²SCAN+rVV10 single point with band energies, 5 runs (10 atoms, 192 k-points): from 8 s (bands at 148 k-points) to 38 s (bands at 320 k-points) on 16 vCPUs, summing to 96 s.", "BoltzTraP2, band interpolation and Boltzmann transport, 3 runs (10 atoms): from 7 s (3 bands, 63 irreducible k-points) to 10 s (2 bands, 36 irreducible k-points) on 4 vCPUs (Intel Xeon), summing to 25 s.", "Together these used 27 vCPU-minutes."]}}